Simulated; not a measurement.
{"formula": "VNi7", "space_group": "Fm-3m", "property": "orbital make-up of the electronic states", "method": {"name": "r²SCAN, with Löwdin's projections of the states", "program": "our DFT code", "known_error": "In our tests on 61 crystals, our DFT code and VASP agreed within 0.05 eV on a centre and 1 point on a share nine times in ten, but another choice of orbitals often changes a share by 10 to 60% of itself, and typically moves a centre by 0.1 eV, or by 0.3 for an early metal's d and 0.7 for a metal's p."}, "notes": ["Our DFT code projects the states on free atoms' orbitals, made orthogonal by Löwdin's method, and our own script averages over energy, so counts and shares are approximate.", "A shell's centre is the mean energy of the middle 80% of its filled states, over all its element's atoms, and its marks are the means around their 10% and 90% points. Its count includes its share of the bonds, so a formally empty shell has one too.", "Energies are from the Fermi level, and states are counted down to −12 eV, or −17 for V 3d. A shell may have gaps between its marks, so its centre is a mean and needn't be a level. Weight in a distant band can pull a mark far out, and the centre too.", "Densities of states are of both spins, and are converged to about 5%, except beside narrow peaks and in dips. Those at the Fermi level are averaged over about 0.1 eV, so beside a steep edge they take in its tail.", "The rest of the states lies in shells that aren't named, such as most elements' outer s, or in no orbital, as between the atoms. Most metals' empty p shells aren't projected on, so their neighbours' counts and shares take in part of that weight.", "The remaining notes are on the crystal's structure and ground state.", "r²SCAN can give a metal moments that are too large, or that the real one lacks, and can choose the wrong order."], "values": {"filled_shells": {"V 3d": {"electrons_per_atom": 3.9, "centre_eV": -2.86, "lower_mark_eV": -4.9, "upper_mark_eV": -0.6}, "Ni 3d": {"electrons_per_atom": 8.8, "centre_eV": -2.33, "lower_mark_eV": -4.2, "upper_mark_eV": -0.7}}, "states_at_the_fermi_level_per_eV_per_atom": 0.86, "mean_states_per_eV_per_atom_in_ranges_from_the_fermi_level": {"−1.5 to 0 eV": 1.62, "−0.3 to 0 eV": 0.97, "0 to 0.3 eV": 1.09, "0 to 1.5 eV": 0.98}, "shares_at_the_fermi_level_percent": {"Ni 3d": 85, "V 3d": 10, "the rest": 5}, "states_at_the_fermi_level_per_eV_per_atom_of_its_element": {"V 3d": 0.7, "Ni 3d": 0.83}}, "structure": {"cell": {"a": 7}, "sites": [["V", "4a", 0, 0, 0], ["Ni", "4b", 0.5, 0.5, 0.5], ["Ni", "24d", 0, 0.25, 0.25]], "relaxed_in": "r²SCAN", "starting_structure": "a calculated one from the Alexandria database"}, "ground_state": {"method": "r²SCAN", "program": "our DFT code", "energy_above_hull_meV_per_atom": 65, "magnetic_order": "ferrimagnetic"}, "notes_on_the_results": {"notes": ["Within 1.5 eV of the Fermi level the density of states, per eV and atom and averaged over about 0.1 eV, is highest (2.29) at the lower end of that range. Within 1.5 eV of the Fermi level it is lowest (0.40) at the upper end of that range."]}, "run_times": {"this_property": ["Our DFT code, r²SCAN single point with density of states (8 atoms, 9×9×9 k-mesh, 16×16×16 k-mesh for the density of states, spin-polarised): 16 s on 16 vCPUs (AMD EPYC)."]}}